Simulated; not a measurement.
{"formula": "LuAcSe2", "space_group": "R-3m", "property": "relaxed structure and formation energy", "method": {"name": "r²SCAN+rVV10", "program": "our DFT code", "known_error": "On compounds with a large volume per atom in our tests, it missed measured formation enthalpies by 0.06 eV per atom and volumes by 1.7% on average."}, "notes": ["A learned potential took the relaxation's first steps, and DFT finished it. No distortion of lower symmetry was looked for, except any that an order of spins or orbitals brings, so the crystal may be unstable against one.", "The values with spin–orbit coupling rest on a further run, with no atom moved. All the others leave it out. In our tests on six compounds, our DFT code and VASP differed by 0.01 eV per atom on average in the coupling's effect on the formation energy.", "The hull is built from a list of measured and predicted phases of these elements, in the same method. Most of those were relaxed by a learned potential and then loosely by DFT, which in a few left the potential's cell as it was.", "The states at the Fermi level are averaged over about 0.1 eV.", "The formation energy is relative to hcp Lu (ferromagnetic in r²SCAN+rVV10, unlike the real metal; the moments lower that metal by about 25 meV per Lu atom), fcc Ac and trigonal Se.", "Our list of phases has no other structure of this formula, so none was compared.", "Actinium has no stable isotope, so this crystal is radioactive."], "values": {"formation_energy_eV_per_atom": -1.992, "energy_above_hull_meV_per_atom": 6, "cohesive_energy_eV_per_atom": 5.45, "band_gap_eV": 0.0, "states_at_fermi_level_per_eV_per_atom": 0.33, "unenhanced_sommerfeld_coefficient_mJ_per_K2_per_mol_of_atoms": 0.77, "density_g_per_cm3": 8.84, "volume_Å3_per_atom": 26.3, "magnetic_order": "none", "formation_energy_with_spin_orbit_eV_per_atom": -1.981, "band_gap_with_spin_orbit_eV": 0.0, "states_at_fermi_level_with_spin_orbit_per_eV_per_atom": 0.33, "dimensions_of_bonding": 3, "is_polar": false, "nearest_neighbours_Å": {"Lu–Se": 2.8, "Ac–Se": 3.19}, "neighbours": {"Lu": "6 Se at 2.80 Å [LuSe₆ octahedron]", "Ac": "6 Se at 3.19 Å and 6 Ac at 4.03 Å [AcSe₆ octahedron, angles 78 to 102°]", "Se": "3 Lu at 2.80 Å and 3 Ac at 3.19 Å"}, "lowest_mixture_of_other_formulas": [{"formula": "AcSe", "space_group": "Fm-3m", "share_of_atoms": 0.5, "formation_energy_eV_per_atom": -2.166, "structure_is_by_analogy": true}, {"formula": "Lu5Se6", "space_group": "C2/m", "share_of_atoms": 0.393, "formation_energy_eV_per_atom": -1.994, "structure_is_by_analogy": true}, {"formula": "Lu2Se", "space_group": "P4/nmm", "share_of_atoms": 0.107, "formation_energy_eV_per_atom": -1.23, "structure_is_by_analogy": true}], "energy_above_that_mixture_meV_per_atom": 6}, "structure": {"cell": {"a": 4.029, "c": 22.445}, "sites": [["Lu", "3a", 0, 0, 0], ["Ac", "3b", 0, 0, 0.5], ["Se", "6c", 0, 0, 0.2639]], "relaxed_in": "r²SCAN+rVV10", "before_relaxation": {"source": "a calculated one from the Alexandria database", "space_group": "R-3m", "cell": {"a": 4.073, "c": 22.348}, "sites": [["Lu", "3a", 0, 0, 0], ["Ac", "3b", 0, 0, 0.5], ["Se", "6c", 0, 0, 0.2634]]}}, "notes_on_the_results": {"notes": ["Through its 6 Se, Lu shares edges with 6 Lu and 6 Ac, and corners with 6 Ac. Through its 6 Se, Ac shares edges with 6 Lu and 6 Ac, and corners with 6 Lu.", "No lower state came from starting with parallel or opposed spins."]}, "run_times": {"relaxation_and_ground_state": ["The learned potential PET-MAD, first guess at the structure, which DFT may not use (4 atoms): 15 s on 4 vCPUs (AMD EPYC).", "Our DFT code, r²SCAN+rVV10 single point, 6 runs: from 15 s (4 atoms, 392 k-points, light settings) to 1.7 min (8 atoms, 196 k-points, spin-polarised, light settings) on 4 vCPUs (Intel Xeon), summing to 4.9 min.", "Our DFT code, r²SCAN+rVV10 single point, 2 runs (8 atoms, 196 k-points, spin-polarised, light settings): 66 s to 1.7 min each on 16 vCPUs (Intel Xeon).", "Our DFT code, r²SCAN+rVV10 relaxation (4 atoms, 392 k-points, 11 steps): 3.0 min on 4 vCPUs (Intel Xeon).", "Our DFT code, r²SCAN+rVV10 relaxation (4 atoms, 2,646 k-points, 7 steps): 1.7 min on 16 vCPUs (Intel Xeon).", "Our DFT code, r²SCAN+rVV10 single point with band energies (4 atoms, 500 k-points, bands at 213 k-points): 46 s on 4 vCPUs (Intel Xeon).", "Our DFT code, r²SCAN+rVV10 single point with density of states (4 atoms, 1,372 k-points): 51 s on 4 vCPUs (Intel Xeon).", "Our DFT code, r²SCAN+rVV10+SOC single point with density of states (4 atoms, 1,372 k-points): 80 s on 16 vCPUs (Intel Xeon).", "Together these used 2.2 vCPU-hours."]}}